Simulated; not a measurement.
{"step": "CH3NH* → CH3N* + H*", "face": "RuAl(110)", "about": "Part of a network of reactions for the thermal atomic layer deposition of RuAl on itself. The slab was cut from the crystal at rev-vdW-DF2's lattice (a = 2.993 Å), and is 6.3 Å thick, with its lowest 50% of atoms held and Al and Ru outermost. In rev-vdW-DF2 its surface energy is 42% above that of the lowest face that was tried, (100), at chemical potentials midway between those of the film's equilibria with its two neighbouring solids. In rev-vdW-DF2's tests of this slab with Cl, CO and an adatom, a finer k-mesh than the energies' moved an energy of adsorption by up to 0.007 eV (0.4%), a wider cell (where the site was the same) by 0.01 eV (0.6%), and more held layers by 0.05 eV (2.7%), where the percentages are of those energies' mean size. The clean slab has no moment in rev-vdW-DF2, but r²SCAN+rVV10 has a magnetic state that is 1 meV an atom lower, which isn't used.", "method": "Plane-wave PAW DFT in our DFT code. rev-vdW-DF2 made the structures and vibrations, from starts that learned potentials proposed, and r²SCAN+rVV10, optB88-vdW and RPBE are single points on those structures. optB88-vdW is close kin to rev-vdW-DF2, so their agreement shows little, and RPBE has no dispersion, so it binds large fragments too weakly. A star marks what is adsorbed. Each fragment is alone in its cell on a clean face, where a film that grows is crowded and rough. Energies are electronic, with no zero-point energy unless they say so. The slab is Al32Ru32, with its lowest 32 atoms held, in a cell of 1.01 nm² by 22.5 Å, with a dipole correction. Its k-mesh is 2×2 shifted for structures and 3×3 for energies, which are extrapolated from a Gaussian smearing of 0.2 eV. Each energy had a search for lower electronic states. rev-vdW-DF2's also tested for a magnet, and the other methods have spin only where it found one. Wavenumbers are with the slab held still, so by the reduced mass the stretch of a bond to one of its atoms is too low, by up to about half where that atom is much the lighter. Reactants and products are each at their lowest found, and apart, from runs that aren't among those timed here. Atoms count as bonded within 1.22 times the sum of their covalent radii plus 0.1 Å, and hollows of different stacking aren't told apart.", "search": "The learned potential PET-MAD began 18 scans and 40 guesses with the bonds half made, and refined the lowest, which it also tried at 24 other places. Another learned potential climbed from 32 copies of the lowest tops. DFT tried 3 of the lowest paths, and a lower one may exist. Moves between sites and conformers are taken to be faster than the step. One calculator jumped between all these structures, which is the likely cause of any warning on its trajectory's energy.", "known_errors": ["Against 15 barriers of small molecules on Ru, Rh, Ir and NiAl, derived from measurements (three are those of functionals that match molecular beams, one of them RPBE), the mean absolute error was 0.41 eV (46% of the mean size) in rev-vdW-DF2, 0.50 (55%) in r²SCAN+rVV10, 0.35 (39%) in optB88-vdW and 0.16 (18%) in RPBE. On average rev-vdW-DF2 put the 7 from the gas 0.56 eV (77%) too low, the 5 splittings on the surface 0.29 eV (31%) too low and the 3 recombinations 0.28 eV (22%) too high. In rev-vdW-DF2, 29 differences between them of over 0.2 eV (0.87 on average) were 58% off, and 86% had the right sign. So rev-vdW-DF2 missed our pass mark (0.2 eV and 25%, with differences under 50% off and 85% right in sign). RPBE met it. Trends between faces are barely tested. No measured case had a halogen, a precursor or a large ligand, or was on Mo or a silicide.", "A random 162 steps were searched again on PET-MAD alone, about three times as hard and from another seed. In rev-vdW-DF2 its top was over 0.1 eV lower (about 14% of a typical barrier) in 24, and that much higher in 11. Only 10 of the lower ones were converged saddles that lead to the products, and those were at most 0.5 eV lower.", "As a test of the program alone, VASP made r²SCAN+rVV10 single points on the same structures for 1099 steps of smaller fragments without spin. Its barriers differed from our DFT code's by a mean 0.004 eV (0.6% of their mean size), and by at most 0.03."], "outcome": "The top is a saddle that was converged on DFT's forces, with a negative curvature along its mode. DFT relaxations from its two sides gave the structures before and after it. Those could stop at 0.05 eV/Å, so either may be a shelf and no true minimum.", "top_above_the_reactants_eV": {"rev-vdW-DF2": 0.62, "r²SCAN+rVV10": 0.63, "optB88-vdW": 0.64, "RPBE": 0.8, "range": "0.18 eV, 27% of their mean size (0.02 eV without RPBE)"}, "reaction_energy_eV": {"rev-vdW-DF2": -0.77, "r²SCAN+rVV10": -0.89, "optB88-vdW": -0.75, "RPBE": -0.57, "range": "0.32 eV, 43% of their mean size (0.14 eV without RPBE)", "signs": "agree"}, "rates": {"about": "By transition-state theory, at kT/h over the highest in free energy of the top and the two sides, with no tunnelling, diffusion or count of equivalent paths. Where two fragments meet, a constant is per site, and is to be multiplied by both coverages. The adsorbate's atoms vibrate harmonically on a rigid slab, with imaginary modes and those under 50 cm⁻¹ raised to that, which understates the entropy of what is loosely bound.", "°C": [200, 300, 400], "forward": {"rev-vdW-DF2_zero_point_change_to_the_top_eV": -0.17, "rev-vdW-DF2_prefactor_over_the_top_at_300_°C_per_s": "9.1e+12", "log10_rate_constant_per_s": {"rev-vdW-DF2": [8.2, 9.1, 9.7], "r²SCAN+rVV10": [8.0, 8.9, 9.6], "optB88-vdW": [7.9, 8.9, 9.5], "RPBE": [6.2, 7.4, 8.3], "range": [2.0, 1.7, 1.4], "range_without_RPBE": [0.3, 0.2, 0.2]}}, "backward": {"rev-vdW-DF2_zero_point_change_to_the_top_eV": -0.02, "rev-vdW-DF2_prefactor_over_the_top_at_300_°C_per_s": "8.0e+12", "log10_rate_constant_per_s": {"rev-vdW-DF2": [-1.7, 0.9, 2.7], "r²SCAN+rVV10": [-3.3, -0.4, 1.6], "optB88-vdW": [-1.7, 0.9, 2.7], "RPBE": [-1.6, 1.0, 2.8], "range": [1.7, 1.4, 1.2], "range_without_RPBE": [1.6, 1.3, 1.1]}}}, "in_rev-vdW-DF2": {"apart": {"CH3NH*": "N to 2 Ru", "CH3N*": "N to 1 Al and 2 Ru", "H*": "H to 2 Ru"}, "along_the_path": {"before": {"eV_against_the_top_on_the_structures_mesh": -0.42, "parting_N5–H6_Å": 1.03, "bonded": "N to 1 Al and 1 Ru"}, "top": {"eV_against_the_top_on_the_structures_mesh": 0.0, "parting_N5–H6_Å": 1.33, "bonded": "N to 1 Al and 2 Ru; H to 1 Ru"}, "after": {"eV_against_the_top_on_the_structures_mesh": -1.37, "parting_N5–H6_Å": 2.97, "bonded": "N to 1 Al and 2 Ru; H to 2 Ru"}}, "at_the_top": {"bonds_to_the_slab_Å": {"N5–Al(s)": [1.9], "N5–Ru(s)": [2.14, 2.17], "H6–Ru(s)": [1.71]}, "own_bonds_Å": {"C1–H2": 1.1, "C1–H3": 1.1, "C1–H4": 1.1, "C1–N5": 1.48, "N5–H6": 1.33}, "bader_charge_e": -0.79, "bader_charges_e": {"C1": 0.32, "H2": 0.02, "H3": 0.03, "H4": 0.02, "N5": -1.26, "H6": 0.1}, "work_function_eV": {"clean": 4.91, "with_it": 4.52}, "d_band_centre_of_the_bonded_atoms_when_clean_eV": -0.83, "largest_move_of_a_slab_atom_Å": 0.25, "wavenumbers_cm-1": "1003i 119 147 167 310 374 439 538 1013 1084 1108 1388 1417 1433 1794 2903 2968 3004", "structure_Å": "C1 0.00 0.00 2.72; H2 -0.85 -0.29 3.37; H3 0.21 1.07 2.88; H4 0.88 -0.59 3.02; N5 -0.33 -0.22 1.30; H6 -0.98 -1.37 1.46; Al(s) -1.47 0.64 0.04; Ru(s) 1.27 0.42 0.04; Ru(s) -0.31 -1.96 0.01"}}, "run_times": ["a search for a fragment's poses with the learned potential PET-MAD (70 atoms): 141 s on 16 vCPUs (Intel Xeon).", "a search for a step's saddles with the learned potential PET-MAD (70 atoms): 364 s on 16 vCPUs (AMD EPYC).", "rev-vdW-DF2 search for a saddle and its ends in our DFT code, with the learned potential PET-MAD choosing the steps (70 atoms): 509 s on 16 vCPUs (AMD EPYC).", "rev-vdW-DF2 relaxation of a slab in our DFT code (64 atoms): 22 s on 16 vCPUs (AMD EPYC).", "rev-vdW-DF2 single point on a slab in our DFT code, with a search for lower electronic states, 3 runs (64 to 70 atoms): 40 to 566 s each on 16 vCPUs (AMD EPYC, Intel Xeon).", "r²SCAN+rVV10 single point on a slab in our DFT code, with a search for lower electronic states, 2 runs (64 to 70 atoms): 60 to 131 s each on 16 vCPUs (AMD EPYC, Intel Xeon).", "optB88-vdW single point on a slab in our DFT code, with a search for lower electronic states, 2 runs (64 to 70 atoms): 29 to 61 s each on 16 vCPUs (AMD EPYC, Intel Xeon).", "RPBE single point on a slab in our DFT code, with a search for lower electronic states, 2 runs (64 to 70 atoms): 22 to 26 s each on 16 vCPUs (AMD EPYC, Intel Xeon).", "searches for saddles and their ends with a learned potential, and not DFT (70 atoms): 21 s on one shared H100.", "rev-vdW-DF2 force constants of an adsorbate by finite differences in our DFT code (70 atoms): 454 s on 16 vCPUs (AMD EPYC)."]}